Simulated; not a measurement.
{"formula": "C15H9ClO2", "space_group": "P-1", "property": "effective masses", "method": {"name": "r²SCAN+rVV10 without spin–orbit coupling or phonons, as the bare bands' conductivity masses, averaged over each edge's carriers at 300 K", "program": "The DFT code and BoltzTraP2 26.3.1"}, "notes": ["A carrier's mass is the harmonic mean over directions.", "The distance to the next band is the least at one k-point, among the states within 0.1 eV of the edge.", "Coordinates of k are in the reciprocal axes of the conventional cell.", "The remaining notes are on the crystal's structure and ground state.", "In a crystal of molecules, the gap in r²SCAN+rVV10 was typically 35 to 45% narrower than by G₀W₀ in our tests."], "structure": {"cell": {"a": 6.753, "b": 7.117, "c": 13.038, "alpha": 98.01, "beta": 104.71, "gamma": 108.8}, "sites": [["C", "2i", 0.2125, 0.3034, 0.216], ["C", "2i", 0.2186, 0.2037, 0.119], ["C", "2i", 0.2319, 0.501, 0.6273], ["C", "2i", 0.2319, 0.2159, 0.3065], ["C", "2i", 0.2311, 0.3153, 0.4089], ["C", "2i", 0.233, 0.5817, 0.7302], ["C", "2i", 0.246, 0.0157, 0.1093], ["C", "2i", 0.2455, 0.2244, 0.4934], ["C", "2i", 0.2516, 0.3108, 0.6028], ["C", "2i", 0.2547, 0.0248, 0.2956], ["C", "2i", 0.2548, 0.4725, 0.8101], ["C", "2i", 0.2629, 0.9261, 0.197], ["C", "2i", 0.2627, 0.9276, 0.3866], ["C", "2i", 0.2757, 0.2054, 0.6852], ["C", "2i", 0.2775, 0.2854, 0.7889], ["H", "2i", 0.1959, 0.4509, 0.2252], ["H", "2i", 0.2041, 0.2721, 0.0496], ["H", "2i", 0.2154, 0.5878, 0.5657], ["H", "2i", 0.217, 0.7281, 0.749], ["H", "2i", 0.2244, 0.466, 0.4185], ["H", "2i", 0.2519, 0.9404, 0.0327], ["H", "2i", 0.2811, 0.7795, 0.191], ["H", "2i", 0.2924, 0.0591, 0.6676], ["H", "2i", 0.2946, 0.2027, 0.8524], ["O", "2i", 0.255, 0.0337, 0.4814], ["O", "2i", 0.2735, 0.7609, 0.3868], ["Cl", "2i", 0.2531, 0.5734, 0.939]], "relaxed_in": "r²SCAN+rVV10", "starting_structure": "a measured one from the Crystallography Open Database"}, "values": {"electron_mass_mₑ": 5.0, "electron_masses_by_direction_mₑ": {"at 4° from the normal to the ab plane": 3.0, "along [110]": 4.5, "at 5° from [1−10]": 20}, "electron_density_of_states_mass_mₑ": 6.6, "effective_density_of_conduction_states_at_300_K_per_cm3": 4.2e+20, "conduction_bottom_at": "zone-boundary point k = (0, 0.5, 0)", "distance_to_the_next_conduction_band_eV": 0.03, "hole_mass_mₑ": 10, "hole_masses_by_direction_mₑ": {"at 20° from the normal to the ab plane": 5.3, "at 17° from [110]": 14, "at 24° from [1−10]": 28}, "hole_density_of_states_mass_mₑ": 9.7, "effective_density_of_valence_states_at_300_K_per_cm3": 7.6e+20, "valence_top_at": "near k = (0.31, 0.34, −0.5)", "distance_to_the_next_valence_band_eV": 0.08}, "ground_state": {"method": "r²SCAN+rVV10", "program": "dft", "energy_above_hull_meV_per_atom": 222, "magnetic_order": "none"}, "notes_on_the_results": {"notes": ["The remaining notes are on the crystal's structure and ground state.", "Its volume ends 6% smaller than in the measured structure from which it began. The calculation leaves out thermal and zero-point expansion."], "on_the_method": {"known_error": "We have no test on crystals of molecules or on bands as narrow as its electrons' and holes', whose masses depend strongly on the functional, and whose real carriers often hop as small polarons."}}, "run_times": {"this_property": ["r²SCAN+rVV10 single point with band energies, 6 runs (54 atoms, 18 k-points): from 6 s (bands at 2 k-points) to 94 s (bands at 287 k-points) on 16 vCPUs, summing to 4.0 min.", "BoltzTraP2, band interpolation and Boltzmann transport (54 atoms, 6 bands, 460 irreducible k-points): 7 s on 4 vCPUs (AMD EPYC).", "Together these used 65 vCPU-minutes."]}}